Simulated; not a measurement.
{"formula": "BaAu6Ge2", "space_group": "P4/mmm", "property": "band gap", "method": {"name": "HSE06, without phonons or spin–orbit coupling", "program": "dft", "known_error": "In our tests HSE06 closed several narrow gaps, of up to 0.3 eV, and an optical one of 0.75 eV. A zero can also be false where the real crystal has a lower symmetry."}, "structure": {"cell": {"a": 4.666, "c": 8.522}, "sites": [["Ba", "1a", 0, 0, 0], ["Au", "1b", 0, 0, 0.5], ["Au", "1d", 0.5, 0.5, 0.5], ["Au", "4i", 0, 0.5, 0.2996], ["Ge", "2h", 0.5, 0.5, 0.1601]], "relaxed_in": "r²SCAN", "starting_structure": "a calculated one from the Alexandria database"}, "values": {"band_gap_eV": 0.0, "band_gap_with_spin_orbit_eV": null}, "ground_state": {"method": "r²SCAN", "program": "dft", "energy_above_hull_meV_per_atom": 51, "band_gap_eV": 0.0, "band_gap_with_spin_orbit_eV": 0.0, "magnetic_order": "none"}, "notes_on_the_results": {"notes": ["HSE06 with spin–orbit coupling wasn't run, since so plain a metal would have no gap with it either."]}, "run_times": {"this_property": ["HSE06 single point with band energies (9 atoms, 72 k-points, bands at 6 k-points): 26 s on 16 vCPUs (AMD EPYC)."]}}